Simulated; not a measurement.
{"formula": "K3B6O10Br", "space_group": "R3m", "property": "relaxed structure and ground state", "method": {"name": "RPBE", "program": "dft", "in_general": "The crystal is relaxed with density functional theory in a plane-wave PAW code, using RPBE, a GGA functional, with spin. DFT starts from a learned potential's guess (PET-MAD or PET-OMat) where that lies near the starting structure, and from the starting structure too where the guess goes far. A few collinear magnetic orders are tried wherever a moment survives, and the relaxation keeps the starting symmetry unless such an order lowers it. All this is at 0 K, for perfectly ordered crystals, without zero-point energy, spin–orbit coupling, a Hubbard U or long-range dispersion forces."}, "structure": {"cell": {"a": 10.314, "c": 9.284}, "sites": [["K", "9b", 0.155, 0.845, 0], ["B", "9b", 0.1478, 0.8522, 0.554], ["B", "9b", 0.2455, 0.7545, 0.3391], ["O", "3a", 0, 0, 0.6734], ["O", "9b", 0.2179, 0.7821, 0.4886], ["O", "18c", 0.1026, 0.4351, 0.2596], ["Br", "3a", 0, 0, 0.206]], "relaxed_in": "RPBE", "starting_structure": "a measured one from the Crystallography Open Database", "before_relaxation": {"space_group": "R3m", "cell": {"a": 10.125, "c": 8.869}, "sites": [["K", "9b", 0.1531, 0.8469, 0], ["B", "9b", 0.1499, 0.8501, 0.5553], ["B", "9b", 0.2463, 0.7537, 0.3378], ["O", "3a", 0, 0, 0.6652], ["O", "9b", 0.2218, 0.7782, 0.4939], ["O", "18c", 0.1006, 0.4331, 0.2584], ["Br", "3a", 0, 0, 0.2214]]}}, "values": {"volume_Å3_per_atom": 14.25, "density_g_per_cm3": 2.46, "formation_energy_eV_per_atom": -2.23, "band_gap_eV": 5.38, "least_direct_gap_eV": 5.38, "magnetic_order": "none"}, "measured": ["Measured at an unlisted temperature: a = 10.125 Å and c = 8.869 Å (Xia et al., Journal of Applied Crystallography, 2016; COD 2300613). The relaxed volume is 8.6% larger. In the measured cell, the relaxed fractional coordinates put every atom within 0.13 Å of its measured place."], "notes_on_the_results": {"notes": ["Relaxed K₃B₆O₁₀Br: space group R3m, 20 atoms in the primitive cell, 14.25 Å³ per atom, 2.46 g/cm³", "Neighbours: K has 6 O (2 at 2.86, 2 at 2.91 and 2 at 2.99 Å) and 2 Br at 3.37 and 3.40 Å. B1 has 3 O (2 at 1.38 and 1 at 1.39 Å). B2 has 4 O (1 at 1.47, 2 at 1.48 and 1 at 1.57 Å). O1 has 3 B at 1.57 Å. O2 and O3 have 2 B at 1.38 to 1.48 Å (126 to 135° apart) and 2 K at 2.86 to 2.99 Å. Br has 6 K (3 at 3.37 and 3 at 3.40 Å). The shortest K–B distance is 3.25 Å.", "Formation energy: −2.230 eV per atom, from bcc K (space group Im-3m), α-rhombohedral B (space group R-3m), O₂ molecules and solid Br₂ (space group Cmce).", "Magnetism: no moments survive from a start with parallel spins.", "Band gap (RPBE): 5.38 eV, direct, at Γ."]}, "run_times": {"this_calculation": ["RPBE single point, 2 runs (20 atoms): 12 s (175 k-points) and 14 s (54 k-points, spin-polarised) on 4 vCPUs (AMD EPYC).", "RPBE relaxation (20 atoms, 54 k-points, 8 steps): 14 s on 4 vCPUs (AMD EPYC).", "RPBE single point with band energies, 2 runs (20 atoms, 54 k-points): 7 s (bands at 3 k-points) and 13 s (bands at 39 k-points) on 4 vCPUs (AMD EPYC).", "Together these used 4.0 vCPU-minutes."]}}